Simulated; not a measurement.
{"formula": "CaGa2S4", "space_group": "Fddd", "property": "elastic stiffness", "method": {"name": "r²SCAN, from the stresses under strains of about 1% with the atoms relaxed, at 0 K", "program": "dft", "known_error": "In our tests of r²SCAN on semiconductors and insulators without moments, the bulk modulus was typically 6% from the measured one (167 crystals), and the shear modulus 4%, mostly too high (57)."}, "notes": ["The constants are the independent ones, in Voigt's notation, with x along a and y in the plane of a and b.", "The first three moduli are a polycrystal's, as Hill's means of Reuss's and Voigt's bounds, and they give the sound speeds and the Debye temperature. The hydrostatic bulk modulus is a single crystal's, in the limit of zero pressure. The minimum conductivity is Cahill's estimate of what vibrations alone would carry in the same solid fully disordered, at high temperature, and isn't the crystal's.", "An elastically stable crystal can still have unstable vibrations.", "The remaining notes are on the crystal's structure and ground state.", "The gap in r²SCAN is typically 20 to 30% too narrow, by our tests."], "structure": {"origin_choice": 2, "cell": {"a": 12.15, "b": 20.129, "c": 20.23}, "sites": [["Ca", "8a", 0.125, 0.125, 0.125], ["Ca", "8b", 0.125, 0.125, 0.625], ["Ca", "16g", 0.125, 0.125, 0.3728], ["Ga", "32h", 0.0861, 0.3043, 0.2498], ["Ga", "32h", 0.1243, 0.2617, 0.7507], ["S", "32h", 0.0008, 0.3439, 0.4986], ["S", "32h", 0.0015, 0.2502, 0.6653], ["S", "32h", 0.0014, 0.0002, 0.9147], ["S", "32h", 0.0158, 0.0814, 0.7512]], "relaxed_in": "r²SCAN", "starting_structure": "a calculated one from the Materials Project"}, "values": {"bulk_modulus_GPa": 46.7, "shear_modulus_GPa": 27.1, "young_modulus_GPa": 68.2, "poisson_ratio": 0.26, "elastically_stable": true, "elastic_constants_GPa": {"C11": 124, "C12": 22.8, "C13": 23.6, "C22": 93.5, "C23": 24.5, "C33": 70.4, "C44": 14.6, "C55": 24.4, "C66": 33.9}, "density_g_per_cm3": 3.31, "hydrostatic_bulk_modulus_GPa": 45.7, "bulk_modulus_bounds_GPa": [45.7, 47.8], "shear_modulus_bounds_GPa": [25.1, 29.1], "universal_anisotropy_index": 0.83, "bulk_over_shear_modulus": 1.72, "young_moduli_along_x_y_z_GPa": [114, 83.1, 61.4], "linear_compressibilities_along_x_y_z_per_TPa": [4.85, 6.84, 10.2], "longitudinal_sound_speed_km_per_s": 5.01, "transverse_sound_speed_km_per_s": 2.86, "mean_sound_speed_km_per_s": 3.18, "debye_temperature_K": 338, "minimum_lattice_thermal_conductivity_W_per_m_K": 0.76}, "ground_state": {"method": "r²SCAN", "program": "dft", "energy_above_hull_meV_per_atom": 0, "magnetic_order": "none"}, "run_times": {"this_property": ["r²SCAN relaxation in a fixed cell for the elastic constants, 7 runs (56 atoms, 16 k-points): from 28 s (3 steps) to 57 s (4 steps) on 16 vCPUs (AMD EPYC), summing to 5.4 min."]}}